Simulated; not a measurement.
{"formula": "HfCo2B2", "space_group": "I4/mmm", "property": "electric field gradients and quadrupole couplings", "method": {"name": "r²SCAN", "program": "dft", "known_error": "In our tests on 74 crystals, 83 quadrupole couplings of various elements lay typically 10% from the measured ones, and within 25% four times in five, though small ones can be far off."}, "notes": ["The gradients are for atoms at rest. Vzz is the tensor's principal value of largest size. A coupling is the size of eQVzz/h, for the isotope's tabulated quadrupole moment Q (Stone, IAEA, INDC(NDS)-0833, 2021).", "Spin–orbit coupling is left out, which can move the gradients at and beside Hf. In our tests it moved some heavy elements' by next to nothing, and Bi's in Bi₂Se₃ by over half.", "The remaining notes are on the crystal's structure and ground state.", "r²SCAN puts the magnetic metals Cr, Fe and Co too low in energy beside many of their compounds, so one that has been made can seem unstable, most of all where that element is among its competing phases."], "caution": "Some of these results are doubtful; see the notes after them.", "values": {"sites": {"Hf": {"Vzz_1e21_V_per_m2": -18.8, "asymmetry": 0.0, "isotope": "177Hf", "quadrupole_coupling_size_MHz": 1529, "highest_NQR_line_MHz": 328}, "Co": {"Vzz_1e21_V_per_m2": 1.06, "asymmetry": 0.0, "isotope": "59Co", "quadrupole_coupling_size_MHz": 10.8, "highest_NQR_line_MHz": 2.32}, "B": {"Vzz_1e21_V_per_m2": 0.26, "asymmetry": 0.0, "Vzz_axis": "along c (towards a neighbouring B)", "isotope": "11B", "quadrupole_coupling_size_MHz": 0.255, "highest_NQR_line_MHz": 0.127}}}, "structure": {"cell": {"a": 3.437, "c": 8.464}, "sites": [["Hf", "2a", 0, 0, 0], ["Co", "4d", 0, 0.5, 0.25], ["B", "4e", 0, 0, 0.3836]], "relaxed_in": "r²SCAN", "starting_structure": "a calculated one from the Open Quantum Materials Database"}, "ground_state": {"method": "r²SCAN", "program": "dft", "energy_above_hull_meV_per_atom": 14, "magnetic_order": "none"}, "notes_on_the_results": {"notes": ["By Löwdin's projections, B's p orbital along the axis of Vzz holds 0.88 electrons, and the two across it 0.95 each on average. These counts move charge from anions to cations, so they compare only between sites with like neighbours, and to about 0.03 electron. In our tests an imbalance of under 0.2 electron followed the gradient poorly.", "At Hf and Co, a coarser mesh of k-points may change the gradient by up to a quarter, or by 0.04 × 10²¹ V/m² where it is small."]}, "run_times": {"this_property": ["r²SCAN single point with electric field gradients, 2 runs (5 atoms): 14 s (4,000 k-points) and 23 s (7,776 k-points) on 4 vCPUs (AMD EPYC).", "r²SCAN single point (5 atoms, 1,600 k-points): 10 s on 4 vCPUs (AMD EPYC).", "Together these used 3.1 vCPU-minutes."]}}